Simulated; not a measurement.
{"subject": "A step of wet etching: the Si–Cl bond of Si(SiH₃)₃–Cl, attacked in water by water, helped by F⁻, with 3 further water molecules", "context": "The cluster is a free molecule that stands for one site of silicon after a halogen's etch, with no lattice to hold it. The etchant is met in ammonium fluoride. Clusters and etchants are crossed systematically, so this needn't be a workable etch, and one step's rate isn't a film's etch rate.", "cluster_smiles": "[SiH3][Si:1]([SiH3])([SiH3])[Cl:2]", "etchant_smiles": "[OH2:3].[F-]", "numbered_atoms": "1 is the centre, 2 leaves it, and 3 or an atom like it attacks. Protons on N, O, S and halogens are free to move, so the names are of the starting forms.", "total_charge": -1, "method": {"search": "A learned potential (OrbMol-v2), with a correction for the solvent that we fitted to DFT, searched at random for the complexes, intermediates and saddles, with protons passing directly or by way of the other molecules. It kept only paths on which the named etchant breaks the named bond, though a water may bind the centre too, and which leave the cluster's other bonds whole. So an attack by another of the molecules, on another bond or on a capping group may be faster. Most of that search ran on a quicker network that we taught to copy the potential, which then refined the lowest. All structures are closed shells, so no path by way of radicals, or of the solid's own electrons and holes, was searched.", "structures_and_vibrations": "B3LYP-D4 in PySCF, in a C-PCM continuum of water with SMD's radii (but at least 2 Å for metals), then converged the lowest candidates, followed each saddle downhill to both its ends by relaxations in short steps, and gave the vibrations, by differences of its forces. Its basis is def2-SVP on H to F, and def2-TZVP on heavier atoms without the main groups' f functions, with diffuse functions on N, chalcogens and halogens. Every structure, vibration and energy here is from DFT or beyond. ", "energies": "Final energies are single points by PySCF, in the def2-TZVPD basis with density fitting, in SMD's continuum of water at 25 °C, with SMD18's radii for Br and I and at least 2 Å for each metal. Elements past Kr have def2's scalar-relativistic core potentials, and there is no other relativity, no spin–orbit coupling and no counterpoise correction. The second continuum is C-PCM, with 1.2 times the van der Waals radii (1.32 Å for H, and at least 2.4 Å for metals) and no surface tensions. The values in a vacuum are on the same structures. There most ions with two or more negative charges don't bind their last electrons, which only the basis holds in. CCSD(T) is a composite estimate of its basis limit in a vacuum, with ωB97M-V's solvation energy added: Hartree–Fock in quadruple zeta, MP2's correlation extrapolated from triple and quadruple zeta (both by PySCF), and Psi4's DLPNO-CCSD(T) less its local MP2 in triple zeta, with its normal cut-offs, but for a tight one on pairs and looser ones on triples. The bases are jun-cc-pV(n+d)Z for H, B to F and Al to Cl, cc-pwCVnZ for the d block, and aug-cc-pwCVnZ less its highest diffuse shell for the heavier p block, with core potentials from Cu on. The d block's outer cores and the heavier p block's d shells are correlated, and other cores are frozen. On 14 small reactions of ours, the local approximation was 0.014 eV (0.6% of their mean size) from canonical CCSD(T) on average, and at most 0.04 eV (3%), and bound every complex a little too weakly.", "charges_and_bond_orders": "Charges, Wiberg's bond orders (both in intrinsic atomic orbitals) and frontier levels are ωB97M-V's in SMD. Atoms are numbered by their lines in that point's own structure, and angles are in degrees.", "free_energies": "A free energy adds to each method's energy the zero-point and thermal terms of a rigid rotor and harmonic oscillator, with Grimme's free-rotor entropy for soft modes, at 1 mol/L. Each state is the lowest arrangement that was found for it, with no symmetry number or entropy of conformers, so values are for one bond. Changes of conformer and of hydrogen bonds, the moves of protons away from an intermediate's centre or within the reactants' and products' complexes, and a metal's uptake of water are all taken to be fast.", "barriers_and_rates": "The barrier is the largest rise in free energy along the path, from the separate reactants, their complex, or any intermediate that is reached before that rise's top. B3LYP-D4, with estimated thermal terms, judges which minima off the path are so reached. But where such a minimum seemed deep enough to raise the barrier, and its way in lay within about 30 kJ/mol of that top, ωB97M-V at 25 °C settles it for all methods. Every method's barrier is along the path that is lowest by ωB97M-V, which needn't be its own lowest. Rates are Eyring's, with no tunnelling or recrossing. The continuum is that of pure water at 25 °C at every temperature, which is a rough stand-in for a hot or concentrated bath, and its own entropy is counted in the energy. Bringing molecules together costs a gas's entropy here, so a barrier from the separate reactants probably grows too fast with temperature, by roughly 15 kJ/mol in 100 K, and these rates give no reliable activation energy. One sort of minimum off the path doesn't count towards the barrier: one with another of the molecules on its centre, if breaking the named bond from there was found to be clearly easier than returning to the path."}, "known_errors": "These calculations missed their check against measurements, in every method. On 31 measured rates of molecules in water, ωB97M-V's barriers are 13 kJ/mol (17%) off on average, which is over a hundredfold in rate. It orders 49 of 53 clearly different pairs of molecules' rates rightly, but its differences are about as far off as the measured ones are large. Against 19 etch rates of Si, Ge and their compounds, each taken as one site's barrier, it's 27 kJ/mol (30%) off, and orders only 16 of 21 clear pairs rightly, so it doesn't predict selectivities. Its 22 activation energies are 30 kJ/mol (51%) too low on average. No molecule tested an oxidation, fluoride's attack on Si, or any bond of Si or Ge but Si–O, and nothing tested HfO₂, ZrO₂, a low-k film or any III–V compound but AlN. Water's own path also runs in such a bath, so a barrier above water's doesn't mean that this etchant slows the step. In our own tests, three new searches in place of the one, with an earlier and less thorough way of following them up, moved 102 barriers by 4 kJ/mol (6%) on average, 13 of them by over 10, and by at most 26. Converging and vibrating the structures again in a triple-zeta basis on every atom moved 21 smaller cases' barriers by 1.2 kJ/mol (1.4%) on average, and by at most 4. The forces leave out the grid's response. Adding it, on a finer grid, moved 34 structures' free energies by 0.3 kJ/mol on average (0.4% of a typical barrier), and by at most 3.", "separate_reactants": {"about": "The zero of every level is the cluster alone at 1 mol/L, and the etchant together with its waters at 1 mol/L, each in the continuum. The etchant's waters are arranged as in a further search, for forms with fewer hydrogen bonds, whose softer vibrations lower the free energy. ", "cluster": {"centre": "Si2", "centre's_charge": 0.22, "centre's_neighbours": [{"atoms": "Si2–Cl5", "group": "Cl, which leaves", "length_ang": 2.128, "bond_order": 0.82, "charge": -0.38, "hydrogen_bonds_accepted": 0}, {"atoms": "Si2–Si1", "group": "SiH₃", "length_ang": 2.348, "bond_order": 0.97, "charge": 0.42, "angle_from_the_leaving_atom": 107}, {"atoms": "Si2–Si3", "group": "SiH₃", "length_ang": 2.348, "bond_order": 0.97, "charge": 0.41, "angle_from_the_leaving_atom": 106}, {"atoms": "Si2–Si4", "group": "SiH₃", "length_ang": 2.348, "bond_order": 0.97, "charge": 0.42, "angle_from_the_leaving_atom": 107}], "highest_filled_eV": -9.617, "lowest_empty_eV": 0.582}, "etchant_with_its_waters": {"molecules": "F⁻ + 4 H₂O", "highest_filled_eV": -11.175, "imaginary_modes_counted_as_real_per_cm": ["52i", "10i"]}}, "mechanism": "direct: no adduct of the new group was found to lie on the path", "lowest_path_found": [{"point": "the reactants' complex", "molecules": "Si₄H₉Cl + F⁻ + 4 H₂O", "free_energy_at_25_C_kJ_per_mol": {"ωB97M-V": 41.6, "PBE0-D3(BJ)": 46.7, "r²SCAN-D4": 43.3, "LC-ωPBE-D3(BJ)": 47.1, "ωB97M-V in C-PCM": 40.0}, "energy_without_thermal_terms_by_ωB97M-V_kJ_per_mol": -36.5, "centre": "Si2", "centre's_charge": 0.24, "centre's_neighbours": [{"atoms": "Si2–Cl5", "group": "Cl, which leaves", "length_ang": 2.18, "bond_order": 0.73, "charge": -0.44, "hydrogen_bonds_accepted": 0}, {"atoms": "Si2–Si1", "group": "SiH₃", "length_ang": 2.347, "bond_order": 0.97, "charge": 0.42, "angle_from_the_leaving_atom": 103}, {"atoms": "Si2–Si3", "group": "SiH₃", "length_ang": 2.344, "bond_order": 0.97, "charge": 0.43, "angle_from_the_leaving_atom": 104}, {"atoms": "Si2–Si4", "group": "SiH₃", "length_ang": 2.345, "bond_order": 0.98, "charge": 0.42, "angle_from_the_leaving_atom": 99}], "imaginary_modes_counted_as_real_per_cm": ["34i"]}, {"point": "held point 1", "what": "No lower saddle was found for this part, in which Si2–O10 forms, Si2–Cl5 breaks and H26 moves from O10 to F7. In its place this is the structure relaxed with Si2–O10 held apart, from which DFT falls to the bonded side when it's let go.", "force_left_on_that_bond_eV_per_ang": 0.09, "free_energy_at_25_C_kJ_per_mol": {"ωB97M-V": 53.6, "PBE0-D3(BJ)": 58.7, "r²SCAN-D4": 53.3, "LC-ωPBE-D3(BJ)": 59.6, "ωB97M-V in C-PCM": 48.6}, "energy_without_thermal_terms_by_ωB97M-V_kJ_per_mol": -26.3, "centre": "Si2", "centre's_charge": 0.23, "centre's_neighbours": [{"atoms": "Si2–Cl5", "group": "Cl, which leaves", "length_ang": 2.148, "bond_order": 0.79, "charge": -0.4, "hydrogen_bonds_accepted": 0}, {"atoms": "Si2–Si1", "group": "SiH₃", "length_ang": 2.355, "bond_order": 0.97, "charge": 0.42, "angle_from_the_leaving_atom": 106}, {"atoms": "Si2–Si3", "group": "SiH₃", "length_ang": 2.346, "bond_order": 0.97, "charge": 0.42, "angle_from_the_leaving_atom": 103}, {"atoms": "Si2–Si4", "group": "SiH₃", "length_ang": 2.345, "bond_order": 0.97, "charge": 0.42, "angle_from_the_leaving_atom": 103}, {"atoms": "Si2–O10", "group": "OH₂", "length_ang": 3.367, "bond_order": 0, "charge": -0.84, "hydrogen_bonds_accepted": 0, "angle_from_the_leaving_atom": 171}]}, {"point": "the products' complex", "molecules": "Si₄H₁₀O + Cl⁻ + HF + 3 H₂O", "free_energy_at_25_C_kJ_per_mol": {"ωB97M-V": 2.9, "PBE0-D3(BJ)": -2.1, "r²SCAN-D4": -7.5, "LC-ωPBE-D3(BJ)": 8.5, "ωB97M-V in C-PCM": -13.5}, "energy_without_thermal_terms_by_ωB97M-V_kJ_per_mol": -71.2, "centre": "Si2", "centre's_charge": 0.49, "centre's_neighbours": [{"atoms": "Si2–Cl5", "group": "Cl, which leaves", "length_ang": 3.99, "bond_order": 0, "charge": -0.74, "hydrogen_bonds_accepted": 3}, {"atoms": "Si2–Si1", "group": "SiH₃", "length_ang": 2.353, "bond_order": 0.96, "charge": 0.37}, {"atoms": "Si2–Si3", "group": "SiH₃", "length_ang": 2.347, "bond_order": 0.97, "charge": 0.39}, {"atoms": "Si2–Si4", "group": "SiH₃", "length_ang": 2.355, "bond_order": 0.95, "charge": 0.35}, {"atoms": "Si2–O10", "group": "OH", "length_ang": 1.682, "bond_order": 0.73, "charge": -0.88, "hydrogen_bonds_accepted": 1}]}], "barrier": {"at_25_C_kJ_per_mol": {"ωB97M-V": 53.6, "PBE0-D3(BJ)": 58.7, "r²SCAN-D4": 53.3, "LC-ωPBE-D3(BJ)": 59.6, "ωB97M-V in C-PCM": 48.6}, "range_over_the_methods_kJ_per_mol": 11.0, "that_range_as_percent_of_ωB97M-V's_barrier": 21, "by_ωB97M-V_it_runs": "from the separate reactants to held point 1", "its_parts_by_ωB97M-V_kJ_per_mol": {"energy_in_a_vacuum": -77.1, "the_continuum": 50.7, "zero_point_energy": 13.0, "thermal_enthalpy": -5.4, "minus_T_times_entropy": 72.4}, "the_same_rise_by_the_structures'_B3LYP-D4_kJ_per_mol": 60.1}, "rates": [{"celsius": 25, "barrier_by_ωB97M-V_kJ_per_mol": 53.6, "log10_of_the_rate_per_second_with_1_mol_per_L_of_etchant": {"ωB97M-V": 3.4, "PBE0-D3(BJ)": 2.5, "r²SCAN-D4": 3.4, "LC-ωPBE-D3(BJ)": 2.4, "ωB97M-V in C-PCM": 4.3}, "log10_of_the_dilute_rate_constant_from_the_separate_reactants_by_ωB97M-V_L_per_mol_s": 3.4}, {"celsius": 80, "barrier_by_ωB97M-V_kJ_per_mol": 66.2, "log10_of_the_rate_per_second_with_1_mol_per_L_of_etchant": {"ωB97M-V": 3.1, "PBE0-D3(BJ)": 2.3, "r²SCAN-D4": 3.1, "LC-ωPBE-D3(BJ)": 2.2, "ωB97M-V in C-PCM": 3.8}}], "other_minima": [{"point": "intermediate 1", "what": "an adduct", "molecules": "Si₄H₉ClF⁻ + 4 H₂O", "free_energy_at_25_C_kJ_per_mol": {"ωB97M-V": -9.4, "PBE0-D3(BJ)": 0.9, "r²SCAN-D4": -3.4, "LC-ωPBE-D3(BJ)": 4.9, "ωB97M-V in C-PCM": -22.9}, "energy_without_thermal_terms_by_ωB97M-V_kJ_per_mol": -95.3, "centre": "Si2", "centre's_charge": 0.47, "centre's_neighbours": [{"atoms": "Si2–Cl5", "group": "Cl, which leaves", "length_ang": 2.737, "bond_order": 0.24, "charge": -0.71, "hydrogen_bonds_accepted": 0}, {"atoms": "Si2–Si1", "group": "SiH₃", "length_ang": 2.339, "bond_order": 0.97, "charge": 0.4, "angle_from_the_leaving_atom": 79}, {"atoms": "Si2–Si3", "group": "SiH₃", "length_ang": 2.34, "bond_order": 0.97, "charge": 0.38, "angle_from_the_leaving_atom": 79}, {"atoms": "Si2–Si4", "group": "SiH₃", "length_ang": 2.339, "bond_order": 0.97, "charge": 0.39, "angle_from_the_leaving_atom": 79}, {"atoms": "Si2–F7", "group": "F", "length_ang": 1.722, "bond_order": 0.47, "charge": -0.62, "hydrogen_bonds_accepted": 1, "angle_from_the_leaving_atom": 180}]}], "ways_into_side_wells": [{"from": "the reactants' complex", "to": "intermediate 1", "point": "saddle 1", "what": "Between the two ends of its descents, Si2–F7 forms.", "unstable_mode_per_cm": "55i", "that_mode_mostly_changes": ["Si2–F7"], "free_energy_at_25_C_kJ_per_mol": {"ωB97M-V": 28.3, "PBE0-D3(BJ)": 42.8, "r²SCAN-D4": 33.5, "LC-ωPBE-D3(BJ)": 38.2, "ωB97M-V in C-PCM": 34.7}, "energy_without_thermal_terms_by_ωB97M-V_kJ_per_mol": -44.2, "note": "By ωB97M-V, with the thermal terms, it lies under a neighbouring minimum, and so is no barrier from that side.", "centre": "Si2", "centre's_charge": 0.26, "centre's_neighbours": [{"atoms": "Si2–Cl5", "group": "Cl, which leaves", "length_ang": 2.226, "bond_order": 0.67, "charge": -0.48, "hydrogen_bonds_accepted": 0}, {"atoms": "Si2–Si1", "group": "SiH₃", "length_ang": 2.345, "bond_order": 0.98, "charge": 0.41, "angle_from_the_leaving_atom": 96}, {"atoms": "Si2–Si3", "group": "SiH₃", "length_ang": 2.338, "bond_order": 0.97, "charge": 0.44, "angle_from_the_leaving_atom": 100}, {"atoms": "Si2–Si4", "group": "SiH₃", "length_ang": 2.345, "bond_order": 0.98, "charge": 0.41, "angle_from_the_leaving_atom": 96}, {"atoms": "Si2–F7", "group": "F", "length_ang": 2.408, "bond_order": 0.12, "charge": -0.64, "hydrogen_bonds_accepted": 4, "angle_from_the_leaving_atom": 173}]}], "net_reaction": {"about": "That bond's reaction with the neutral reagent, between separate molecules in the continuum with no explicit water, each at 1 mol/L but for water, which is pure. Against eight measured equilibria, ωB97M-V's net reactions are 28 kJ/mol (109%) too favourable for the four in which HF replaces a borate's OH, and 6 (47%) off on average for the rest.", "smiles": "O + [SiH3][Si]([SiH3])([SiH3])Cl >> Cl + O[Si]([SiH3])([SiH3])[SiH3]", "free_energy_at_25_C_kJ_per_mol": {"ωB97M-V": 22.1, "PBE0-D3(BJ)": 27.0, "r²SCAN-D4": 20.6, "LC-ωPBE-D3(BJ)": 23.1, "CCSD(T)": 24.1, "ωB97M-V in C-PCM": 15.8}, "energy_without_thermal_terms_by_ωB97M-V_kJ_per_mol": 36.6}, "other_saddles_or_held_points": {"about": "These are the structures' own B3LYP-D4 energies, with no thermal terms, above the reactants' complex. None is on the paths above.", "list": [{"between": ["the products' complex", "an adduct"], "is_a_saddle": true, "energy_kJ_per_mol": -10.2, "changing_bonds_ang": ["Si–Cl 2.80", "O–H 1.15", "F–H 1.36", "O–H 1.27", "O–H 1.06"]}, {"between": ["intermediate 1", "a side reaction's product"], "is_a_saddle": false, "energy_kJ_per_mol": 10.1, "changing_bonds_ang": ["Si–Cl 4.53"]}, {"between": ["the reactants' complex", "an adduct"], "is_a_saddle": false, "energy_kJ_per_mol": 15.4, "changing_bonds_ang": ["Si–O 3.37"]}]}, "starts_in_the_search": 10331, "doubts": ["Some of these results are doubtful; see the notes after them."], "series": ["Si–Cl, with H or SiH₃ on the centre, in which what changes is the number of SiH₃ groups on the centre", "Si(SiH₃)₃–Cl with each etchant"], "structures_ang": {"the separate cluster": ["Si 0.657 1.879 1.065", "Si -0.379 0.236 -0.254", "Si 1.070 -0.647 -1.876", "Si -1.388 -1.443 1.040", "Cl -1.948 1.209 -1.313", "H -0.328 2.460 2.014", "H 1.196 2.957 0.197", "H 1.770 1.257 1.828", "H 1.616 0.451 -2.715", "H 2.188 -1.349 -1.195", "H 0.336 -1.608 -2.739", "H -2.103 -2.399 0.157", "H -0.334 -2.166 1.799", "H -2.352 -0.836 1.992"], "the reactants' complex": ["Si 1.762 -2.683 0.178", "Si 1.552 -0.717 -1.087", "Si 2.633 1.165 -0.203", "Si -0.559 -0.364 -2.045", "Cl 2.673 -1.161 -2.903", "O -1.092 3.304 -0.761", "F -1.265 1.816 1.368", "O -2.072 -1.849 1.410", "O -3.532 0.566 1.408", "O 0.244 -0.223 1.212", "H 0.444 -3.355 0.317", "H 2.289 -2.382 1.534", "H 2.698 -3.624 -0.492", "H 1.695 2.313 -0.105", "H 3.170 0.869 1.150", "H 3.767 1.567 -1.078", "H -0.971 -1.626 -2.719", "H -0.435 0.694 -3.083", "H -1.608 0.027 -1.078", "H -0.170 3.240 -1.049", "H -1.138 2.730 0.053", "H -2.689 -1.084 1.403", "H -1.195 -1.415 1.342", "H -2.683 1.095 1.373", "H -3.962 0.725 0.555", "H -0.323 0.611 1.276", "H 0.768 -0.240 2.026"], "held point 1": ["Si 2.272 -2.868 0.021", "Si 1.672 -0.911 -1.144", "Si 2.584 1.015 -0.164", "Si -0.583 -0.911 -1.788", "Cl 2.705 -1.017 -3.024", "O -0.615 2.187 -0.357", "F -1.116 0.972 1.867", "O -3.335 2.022 -0.999", "O -3.602 0.505 1.366", "O 0.289 -1.205 1.912", "H 1.093 -3.742 0.247", "H 2.906 -2.546 1.324", "H 3.258 -3.623 -0.799", "H 4.036 0.745 0.029", "H 2.450 2.177 -1.077", "H 1.987 1.328 1.156", "H -0.835 -2.217 -2.457", "H -0.839 0.171 -2.771", "H -1.501 -0.785 -0.634", "H -0.210 3.040 -0.147", "H -0.755 1.739 0.526", "H -3.561 1.494 -0.202", "H -2.370 2.177 -0.884", "H -2.647 0.678 1.616", "H -4.127 0.930 2.061", "H -0.238 -0.357 1.900", "H 1.083 -0.995 2.423"], "the products' complex": ["Si 1.383 3.295 -0.193", "Si -0.051 1.581 0.545", "Si -2.132 2.493 1.135", "Si 0.897 0.528 2.426", "Cl 2.174 -0.902 -1.645", "O -1.470 -1.937 -0.013", "F -2.126 -3.010 -2.047", "O 0.296 -2.774 -3.454", "O 1.018 -2.844 0.545", "O -0.360 0.473 -0.681", "H 1.507 4.318 0.880", "H 0.839 3.951 -1.413", "H 2.740 2.774 -0.506", "H -3.062 1.430 1.602", "H -2.755 3.190 -0.022", "H -1.941 3.474 2.236", "H 2.234 -0.044 2.118", "H 1.057 1.534 3.511", "H 0.020 -0.565 2.925", "H -1.207 -1.014 -0.253", "H -0.606 -2.352 0.256", "H -0.552 -2.855 -2.974", "H 1.481 -2.287 -0.126", "H 1.173 -3.757 0.258", "H -1.855 -2.543 -1.153", "H 0.449 0.041 -1.071", "H 0.849 -2.194 -2.888"], "intermediate 1": ["Si 1.191 0.889 3.742", "Si 0.860 0.334 1.494", "Si -0.801 1.542 0.373", "Si 2.774 -0.223 0.270", "Cl 2.064 2.780 1.250", "O 0.404 -0.655 -2.698", "F 0.108 -1.208 1.638", "O -3.104 -1.711 -1.409", "O -0.536 -2.440 -0.805", "O -2.176 0.165 -3.194", "H 0.673 -0.193 4.634", "H 2.633 1.057 4.060", "H 0.471 2.135 4.112", "H -0.340 2.019 -0.955", "H -1.249 2.713 1.172", "H -2.006 0.692 0.141", "H 4.021 0.110 1.006", "H 2.798 0.466 -1.048", "H 2.810 -1.690 -0.010", "H 0.945 0.085 -2.383", "H -0.103 -1.810 -1.430", "H -3.486 -1.280 -0.629", "H -2.353 1.052 -2.845", "H -2.205 -2.014 -1.117", "H -0.318 -2.100 0.082", "H -0.479 -0.261 -2.907", "H -2.596 -0.453 -2.545"], "saddle 1": ["Si 0.363 -2.122 -1.771", "Si -0.579 -1.588 0.309", "Si -2.520 -0.291 0.438", "Si 0.999 -1.599 2.044", "Cl -1.424 -3.604 0.728", "O -0.925 3.293 -0.304", "F 0.072 0.693 -0.105", "O 0.285 1.798 2.391", "O -0.473 1.139 -2.750", "O 2.669 1.207 -0.479", "H 1.017 -3.452 -1.632", "H 1.386 -1.152 -2.232", "H -0.697 -2.241 -2.807", "H -2.413 0.720 1.519", "H -2.777 0.403 -0.849", "H -3.701 -1.148 0.734", "H 0.335 -1.403 3.360", "H 1.636 -2.944 2.049", "H 2.070 -0.585 1.883", "H -0.582 2.380 -0.223", "H 0.377 1.117 -3.213", "H 0.236 1.390 1.500", "H 1.715 0.998 -0.340", "H 1.233 1.910 2.553", "H -0.246 0.965 -1.811", "H -1.177 3.366 -1.236", "H 3.119 0.748 0.245"]}, "notes_on_the_results": {"doubts": ["A side branch leads to intermediate 1, with another of the molecules bound to the centre. By our calculation of a like case, in which that molecule is the etchant, breaking the named bond from there, or one like it, is easier than returning to the path. That rival reaction may well be the main one, and the barrier leaves its branch out.", "The highest point of the climb is held point 1, and no saddle, so the barrier is only a rough one."]}, "run_times": ["search by a learned potential (OrbMol-v2) plus a model of solvation (27 atoms): 963 s on 32 vCPUs (Intel Xeon).", "convergence of saddles, with the descents to their ends, by B3LYP-D4 in C-PCM water, in PySCF, 10 runs (27 atoms): 394 to 1,309 s each on 8 vCPUs (AMD EPYC).", "relaxation of the lowest candidates by B3LYP-D4 in C-PCM water, in PySCF, 4 runs (27 atoms): 393 to 505 s each on 8 vCPUs (AMD EPYC, Intel Xeon).", "vibrations by B3LYP-D4 in C-PCM water, in PySCF, 5 runs (27 atoms): 487 to 791 s each on 32 vCPUs (AMD EPYC, Intel Xeon).", "def2-TZVPD single points in PySCF, in four functionals in SMD water, and in ωB97M-V also in C-PCM and a vacuum, 11 runs (2 to 27 atoms): 9 to 978 s each on 4 vCPUs (AMD EPYC, Intel Xeon).", "search by a learned potential (OrbMol-v2) plus a model of solvation, 5 runs (13 to 27 atoms): 21 to 978 s each on 16 vCPUs (AMD EPYC, Intel Xeon).", "relaxed scan of a bond by B3LYP-D4 in C-PCM water, in PySCF (27 atoms): 959 s on 8 vCPUs (AMD EPYC).", "relaxation of the lowest candidates by B3LYP-D4 in C-PCM water, in PySCF, 5 runs (2 to 15 atoms): 16 to 125 s each on 4 vCPUs (AMD EPYC).", "vibrations by B3LYP-D4 in C-PCM water, in PySCF, 2 runs (14 to 15 atoms): 125 to 177 s each on 16 vCPUs (AMD EPYC).", "vibrations by B3LYP-D4 in C-PCM water, in PySCF, 3 runs (2 to 13 atoms): 7 to 176 s each on 4 vCPUs (AMD EPYC).", "search by a learned potential (OrbMol-v2) plus a model of solvation, 2 runs (2 to 3 atoms): 9 to 10 s each on 4 vCPUs (AMD EPYC)."]}